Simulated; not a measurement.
{"formula": "Mo2Mn4Al3C3", "space_group": "C2/c", "property": "magnetic ground state among collinear orders", "method": {"name": "r²SCAN", "program": "dft", "known_error": "On metals of V to Ni other than oxides and halides in our tests, it told rightly whether a magnet has a net moment or is an antiferromagnet in 82 of 96, made strong magnets' net moments 14% too large on average, and gave moments to 13 of 22 that have no magnetic order. Its competing phases and elements may have used any of our builds. Put on one zero, their energies agreed within 0.13 meV per atom in nine of ten, but about one magnetic run in fifty ended in another state."}, "notes": ["The moments are spins alone, and a site's is that within a sphere whose radius is about 0.4 of its atom's shortest bond.", "A label such as Mn1 counts that element's sites, in the structure's order.", "The polarisation is averaged over about 0.1 eV.", "Moments that are too large can reverse the polarisation's sign, as they do in iron.", "In our tests r²SCAN made most magnetic metals' net moments too large, a few by over half. A weak moment can be several times too large, and even a large one may not be real."], "caution": "Some of these results are doubtful; see the notes after them.", "values": {"magnetic_order": "ferrimagnetic", "kind_of_order_is_decided_in_this_method": true, "net_moment_μB_per_formula_unit": 0.11, "magnetisation_T": 0.009, "site_moments_μB": {"Mn1": 2.37, "Mn2": -2.34}, "spin_polarisation_at_fermi_level_percent": 2, "list_of_orders": [{"order": "parallel spins", "energy_meV_per_magnetic_atom": 0}, {"order": "spins opposed in all of the Mn1–Mn1 pairs at 2.81 Å, none of the Mn1–Mn2 pairs at 2.82 Å and all at 4.22 Å", "energy_meV_per_magnetic_atom": 4.9}, {"order": "spins opposed in all of the Mn1–Mn1 pairs at 2.81 Å, none of the Mn1–Mn2 pairs at 2.82 Å and none at 4.22 Å", "energy_meV_per_magnetic_atom": 8.2}, {"order": "the ground state's order (spins opposed in none of the Mn1–Mn1 pairs at 2.81 Å, all of the Mn1–Mn2 pairs at 2.82 Å and all at 4.22 Å)", "energy_meV_per_magnetic_atom": 8.7}]}, "structure": {"cell": {"a": 8.726, "b": 5.085, "c": 13.201, "beta": 102.7}, "sites": [["Mo", "8f", 0.0531, 0.0842, 0.905], ["Mn", "8f", 0.1108, 0.4168, 0.0849], ["Mn", "8f", 0.2224, 0.4166, 0.4152], ["Al", "4e", 0, 0.5366, 0.25], ["Al", "8f", 0.1899, 0.1094, 0.2501], ["C", "4c", 0.25, 0.25, 0], ["C", "8f", 0.0843, 0.2518, 0.4999]], "relaxed_in": "r²SCAN", "starting_structure": "a calculated one from the Open Quantum Materials Database"}, "ground_state": {"method": "r²SCAN", "program": "dft", "energy_above_hull_meV_per_atom": 67}, "notes_on_the_results": {"notes": ["By their coarse meshes of k-points, the list's energies can be several meV off.", "Its opposed Mn moments are equal, as in an antiferromagnet, and it counts as ferrimagnetic only because no symmetry relates their sites. Spins are opposed in all of the Mn1–Mn2 pairs at 2.76 Å and in none of the Mn2–Mn2 pairs at 2.76 Å.", "This is the lowest state found from 23 collinear starts. The list's distances and energies, per Mn, are from rougher runs with fewer k-points, on the structure relaxed from parallel spins. With the two compared states relaxed and with the full k-points, this state lies 8.5 meV per Mn below parallel spins. The list leaves out further states, from +10.2 up.", "This order ends lower than in the list, after a relaxation that strains the crystal by up to 1.1% and shifts atoms by up to 0.10 Å."]}}